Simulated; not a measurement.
{"formula": "Y2Zr2O7", "space_group": "Fd-3m", "property": "band gap under pressure", "method": {"name": "r²SCAN, from cells of slightly less and more volume with the shape and atoms relaxed, at 0 K", "program": "dft", "known_error": "In our tests of r²SCAN on nine mostly stiff crystals without moments, the gap's dE/d ln V was on average 1.0 eV from the measured one and its dE/dP 7 meV per GPa, though a soft crystal's error per GPa can be many times that."}, "notes": ["The remaining notes are on the crystal's structure and ground state.", "The gap in r²SCAN is typically 20 to 30% too narrow, by our tests."], "caution": "The crystal's structure or ground state is in some doubt; see the notes after the results.", "values": {"gap_slope_with_pressure_meV_per_GPa": -12.3, "gap_slope_with_log_volume_eV": 2.18, "least_direct_gap_slope_with_log_volume_eV": 2.51, "hydrostatic_bulk_modulus_GPa": 177}, "structure": {"origin_choice": 2, "cell": {"a": 10.493}, "sites": [["Y", "16c", 0, 0, 0], ["Zr", "16d", 0.5, 0.5, 0.5], ["O", "8a", 0.125, 0.125, 0.125], ["O", "48f", 0.4099, 0.125, 0.125]], "relaxed_in": "r²SCAN", "starting_structure": "a calculated one from the Materials Project"}, "ground_state": {"method": "r²SCAN", "program": "dft", "energy_above_hull_meV_per_atom": 55, "band_gap_eV": 3.4, "magnetic_order": "none"}, "notes_on_the_results": {"notes": ["With 2% less and more volume (steps of 0.02 in ln V), and the shape and atoms relaxed, the pressure changes by +3.68 and −3.40 GPa, which is a bulk modulus of 177 GPa.", "The r²SCAN gap changes by −46 meV when squeezed and by +41 meV when stretched, so dE/d ln V is 2.18 eV and dE/dP is −12.3 meV per GPa.", "The least direct gap changes by −52 meV when squeezed and by +48 meV when stretched, so its dE/d ln V is 2.51 eV and its dE/dP is −14.2 meV per GPa.", "The remaining notes are on the crystal's structure and ground state.", "Learned potentials relaxed some other structures of this formula and put them higher, and DFT didn't calculate them, so one may still be lower."]}, "run_times": {"this_property": ["r²SCAN relaxation in a fixed cell, 3 runs (22 atoms, 5×5×5 k-mesh): from 5 s to 9 s (both of those: 3 steps) on 16 vCPUs (AMD EPYC), summing to 21 s.", "r²SCAN single point with band energies, 3 runs (22 atoms, 3×3×3 k-mesh): from 8 s (bands at 9 k-points) to 9 s (bands at 8 k-points) on 4 vCPUs (AMD EPYC), summing to 26 s.", "Together these used 7.3 vCPU-minutes."]}}